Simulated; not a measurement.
{"formula": "CaPd3Si2", "space_group": "C2/m", "property": "band gap", "method": {"name": "HSE06, without phonons or spin–orbit coupling", "program": "dft", "known_error": "In our tests HSE06 closed several narrow gaps, of up to 0.3 eV, and an optical one of 0.75 eV. A zero can also be false where the real crystal has a lower symmetry."}, "caution": "The crystal's structure or ground state is in some doubt; see the notes after the results.", "values": {"band_gap_eV": 0.0}, "structure": {"cell": {"a": 16.174, "b": 3.974, "c": 9.887, "beta": 107.96}, "sites": [["Ca", "2a", 0, 0, 0], ["Ca", "4i", 0.1568, 0, 0.6969], ["Pd", "2d", 0, 0.5, 0.5], ["Pd", "4i", 0.039, 0, 0.3273], ["Pd", "4i", 0.219, 0, 0.3944], ["Pd", "4i", 0.3223, 0, 0.0387], ["Pd", "4i", 0.3752, 0, 0.799], ["Si", "4i", 0.198, 0, 0.1299], ["Si", "4i", 0.3629, 0, 0.5528], ["Si", "4i", 0.4633, 0, 0.2241]], "relaxed_in": "r²SCAN", "starting_structure": "a calculated one from the Alexandria database"}, "ground_state": {"method": "r²SCAN", "program": "dft", "energy_above_hull_meV_per_atom": 25, "band_gap_eV": 0.0, "magnetic_order": "none"}, "notes_on_the_results": {"notes": ["The remaining notes are on the crystal's structure and ground state.", "The crystal lies 25 meV per atom above another structure of this formula, one built by analogy with a form of NaPd₃Si₂, in space group Imm2."]}, "run_times": {"this_property": ["HSE06 single point with band energies (18 atoms, 60 k-points, bands at 11 k-points): 39 s on 16 vCPUs (AMD EPYC)."]}}